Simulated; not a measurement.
{"formula": "SrTaF7", "space_group": "P2_1/m", "property": "point defect", "of": {"defect": "interstitial Ta"}, "method": {"name": "r²SCAN supercell at one k-point, searched from several starting structures in PBEsol, corrected for its size, and set against HSE06's band edges", "program": "VASP 6.6.1, with our DFT code for the band edges and the permittivity, and pydefect 0.10.1 for the correction", "known_error": "This sort of defect wasn't checked systematically, but donors' levels deeper than 0.1 eV were 0.4 eV from measured ones on average, and anion vacancies' 0.6 eV; formation energies were 0.5 eV off for Schottky and Frenkel pairs, nearly all in halides, and a like calculation of neutral oxygen vacancies was 0.8 eV off."}, "notes": ["Charges from +5 to −1 were calculated, in a supercell of 72 atoms whose images lie 9.9 Å apart. There, at one mean-value k-point, away from Γ, VASP relaxed 20 defect structures with PBEsol, and then, with r²SCAN, the best at each charge that the defect held. A relaxation stops, often at its first step in the second functional, once it is predicted to gain under 4 meV more in the first or 8 meV in the second, and that gain is counted. One that runs out of steps may have up to 50 meV left. The size correction (after Kumagai and Oba) uses a static permittivity of 7.7 to 8.6 by axis.", "The band edges are HSE06's, by our DFT code, 7.8 eV apart. Aligned by the mean electrostatic potential, HSE06's valence-band top lies 1.09 eV below r²SCAN's, and its conduction-band bottom 0.49 eV above r²SCAN's, whose gap is 6.26 eV with the supercell's settings. These values leave out spin–orbit coupling, which narrows the ground state's gap by 0.04 eV. Unless it is said below, a deep level stays put while those edges move, so its depth changes by that edge's shift.", "Each charge's spin was chosen in PBEsol, at a k-point that splits degenerate levels, so a higher one may be the true one. Only its likeliest places were calculated, so a lower one may have been missed. Only the nearest neighbours are listed, so longer bonds may be left out.", "The remaining notes are on the crystal's structure and ground state.", "The gap of a halide in r²SCAN is typically 25 to 35% too narrow, by our tests."], "caution": "Some of these results are doubtful; see the notes after them.", "structure": {"cell": {"a": 4.875, "b": 7.218, "c": 6.718, "beta": 94.29}, "sites": [["Sr", "2e", 0.031, 0.25, 0.3169], ["Ta", "2e", 0.4644, 0.25, 0.7817], ["F", "2e", 0.1671, 0.25, 0.9542], ["F", "2e", 0.5837, 0.25, 0.5053], ["F", "2e", 0.649, 0.25, 0.0514], ["F", "4f", 0.1923, 0.0758, 0.6412], ["F", "4f", 0.3239, 0.5264, 0.2155]], "relaxed_in": "r²SCAN", "starting_structure": "a calculated one from the Materials Project"}, "values": {"stable_charges": null, "transition_levels": null, "formation_energy_with_fermi_level_at_valence_band_top_eV": null, "formation_energy_with_fermi_level_in_mid_gap_eV": null}, "ground_state": {"method": "r²SCAN", "program": "our DFT code", "energy_above_hull_meV_per_atom": 0, "magnetic_order": "none"}, "notes_on_the_results": {"notes": ["The defect's levels aren't settled, since at a charge of +5 the whole cell rearranged.", "The study goes on without counting those runs of the defect, so none of the numbers below is settled. That leaves no calculated state at a charge of +5, though one there may be stable. It may lie far lower, so any formation energy below may be far too high, and any charge beyond those that were calculated is a guess. As the Fermi level rises through the gap, the defect's charge goes from +4 to +3, then +2, then +1, then 0, then −1. (+4/+3) lies 3.95 eV above the valence-band top and 3.89 eV below the conduction-band bottom. (+3/+2) lies 5.02 eV above the valence-band top and 2.82 eV below the conduction-band bottom. (+2/+1) lies 5.93 eV above the valence-band top and 1.92 eV below the conduction-band bottom. (+1/0) lies 6.31 eV above the valence-band top and 1.54 eV below the conduction-band bottom. (0/−1) lies 7.11 eV above the valence-band top and 0.73 eV below the conduction-band bottom. At a charge of 0 the electron has a wide orbital made of the band's own states, so that electron's energy is counted from the conduction-band bottom, and moves with it from r²SCAN to HSE06.", "At a charge of +3, with two unpaired electrons and 87% of the atoms' spin on one Ta, it has 8 F at 2.13 to 2.16 Å. At a charge of +2, with one unpaired electron and 85% of the atoms' spin on one Ta, it has 7 F at 2.02 to 2.28 Å, and 2 F atoms have moved 1.6 Å away from it. At a charge of +4, with one unpaired electron and 89% of the atoms' spin on one Ta, it has 8 F at 2.07 to 2.09 Å, and 3 F atoms have moved 0.6 to 0.9 Å off their sites. At a charge of +1, it has 6 F at 1.87 to 2.22 Å, and one F atom has moved 1.6 Å away from it. At a charge of 0, with one unpaired electron and 73% of the atoms' spin on two Ta, it has 6 F at 1.91 to 2.25 Å, and 2 F atoms have moved 0.7 to 0.8 Å off their sites.", "Formation energy, not settled: −0.04 eV with the Fermi level in mid-gap (−15.73 eV at the valence-band top and 4.75 eV at the conduction-band bottom), under the conditions of growth that favour the defect most, with a chemical potential, counted from the element at 0 K, of 0.00 eV for Ta, in equilibrium with elemental Ta. Under the conditions that favour it least, it costs 16.28 eV more. Where the energy is below zero, the defect would form until it had moved the Fermi level.", "At a charge of +3 the defect can capture a hole from the valence-band top, which frees 3.95 eV. Its luminescence isn't settled, since its levels aren't, so these numbers are only for information. The atoms then move, by 4.2 amu^½ Å in mass-weighted distance, and give 1.39 eV to phonons, so the emission peaks at 2.57 eV. Of that relaxation, 0.56 eV is the correction for the cell's size, mostly for the ions' polarisation beyond it. The motion and its forces are only those within the cell. By the forces that set off that motion, the phonons' mean energy is 54 meV, and so the Huang–Rhys factor is 26. That makes the band 0.65 eV wide at half its height in the cold, and 0.73 eV at 300 K. The two states' parabolas cross 1.2 eV up, which is the classical barrier to capture without light. Any error in HSE06's gap passes into these energies.", "At a charge of +5 and +3 at least one starting structure didn't settle, or rearranged the whole cell, and is left out. Where Ta has a partly filled d or f shell, its levels are less sure, since r²SCAN misplaces such a shell. Not every starting structure settled in the search for a distortion that traps an electron at a charge of +1, so a lower state at a charge of 0 may have been missed.", "These further numbers aren't settled. A state at a charge of +5 isn't counted, since the whole cell rearranged. If it is counted, then by r²SCAN's own states, at +5, +4, +3, +2, +1, 0 and −1, (+5/+3) lies 3.68 eV below the conduction-band bottom. The formation energy in mid-gap is then −0.50 eV, under the conditions of growth that favour the defect most. At a charge of 0 the search for a trapped electron found one that is bound by 2.00 eV, but its level reached the gap's other edge, where this method can't follow it. The distortion that traps the electron costs 1.14 eV, so that its light would peak at 4.71 eV."]}, "run_times": {"this_property": ["Our DFT code, r²SCAN single point (18 atoms, 40 k-points): 8 s on 4 vCPUs (AMD EPYC).", "Our DFT code, HSE06 single point with band energies (18 atoms, 24 k-points, bands at 2 k-points): 48 s on 16 vCPUs (AMD EPYC).", "Our DFT code, r²SCAN single point with band energies (18 atoms, 72 k-points, bands at 4 k-points): 11 s on 4 vCPUs (AMD EPYC).", "Our DFT code, r²SCAN DFPT Γ-point phonons, permittivity and Born charges with their ground state (18 atoms, 40 k-points, further k-points of its own for the field's response): 30 s on 16 vCPUs (AMD EPYC).", "pydefect, finite-size charge corrections, 33 runs: 1 to 3 s each on 4 vCPUs, summing to 71 s.", "Its runs, timed or not, include those on the perfect crystal, and any on an element, but not those behind its hull of competing phases."]}}